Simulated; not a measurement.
{"formula": "Hf3TiPt2N", "space_group": "Immm", "property": "orbital make-up of the electronic states", "method": {"name": "r²SCAN, with Löwdin's projections of the states", "program": "our DFT code", "known_error": "In our tests on 61 crystals, our DFT code and VASP agreed within 0.05 eV on a centre and 1 point on a share nine times in ten, but another choice of orbitals often changes a share by 10 to 60% of itself, and typically moves a centre by 0.1 eV, or by 0.3 for an early metal's d and 0.7 for a metal's p."}, "notes": ["Our DFT code projects the states on free atoms' orbitals, made orthogonal by Löwdin's method, and our own script averages over energy, so counts and shares are approximate.", "A shell's centre is the mean energy of the middle 80% of its filled states, over all its element's atoms, and its marks are the means around their 10% and 90% points. Its count includes its share of the bonds, so a formally empty shell has one too.", "What a shell has below the lowest energy that is counted, as in the 2s bands of N, O and F, is left out, so its count can be short.", "Energies are from the Fermi level, and states are counted down to −12 eV. A shell may have gaps between its marks, so its centre is a mean and needn't be a level. Weight in a distant band can pull a mark far out, and the centre too.", "Densities of states are of both spins, and are converged to about 5%, except beside narrow peaks and in dips. Those at the Fermi level are averaged over about 0.1 eV, so beside a steep edge they take in its tail.", "The rest of the states lies in shells that aren't named, such as most elements' outer s, or in no orbital, as between the atoms. Most metals' empty p shells aren't projected on, so their neighbours' counts and shares take in part of that weight.", "These states are calculated without spin–orbit coupling, which would split Hf 5d and Pt 5d."], "structure": {"cell": {"a": 4.099, "b": 4.298, "c": 13.586}, "sites": [["Hf", "2a", 0, 0, 0], ["Hf", "4j", 0.5, 0, 0.3235], ["Ti", "2c", 0.5, 0.5, 0], ["Pt", "4j", 0.5, 0, 0.1345], ["N", "2d", 0.5, 0, 0.5]], "relaxed_in": "r²SCAN", "starting_structure": "a calculated one from the Alexandria database"}, "values": {"filled_shells": {"Hf 5d": {"electrons_per_atom": 2.8, "centre_eV": -2.7, "lower_mark_eV": -5.7, "upper_mark_eV": -0.4}, "Ti 3d": {"electrons_per_atom": 2.7, "centre_eV": -2.33, "lower_mark_eV": -5.7, "upper_mark_eV": -0.3}, "Pt 5d": {"electrons_per_atom": 8.8, "centre_eV": -4.0, "lower_mark_eV": -5.0, "upper_mark_eV": -3.0}, "N 2p": {"electrons_per_atom": 4.1, "centre_eV": -5.02, "lower_mark_eV": -6.7, "upper_mark_eV": -3.0}}, "states_at_the_fermi_level_per_eV_per_atom": 0.39, "mean_states_per_eV_per_atom_in_ranges_from_the_fermi_level": {"−1.5 to 0 eV": 0.63, "−0.3 to 0 eV": 0.51, "0 to 0.3 eV": 0.35, "0 to 1.5 eV": 0.63}, "shares_at_the_fermi_level_percent": {"Hf 5d": 41, "Ti 3d": 28, "Pt 5d": 9, "N 2p": 1, "the rest": 21}, "states_at_the_fermi_level_per_eV_per_atom_of_its_element": {"Hf 5d": 0.37, "Ti 3d": 0.76, "Pt 5d": 0.13, "N 2p": 0.034}}, "ground_state": {"method": "r²SCAN", "program": "our DFT code", "energy_above_hull_meV_per_atom": 106, "magnetic_order": "none"}, "notes_on_the_results": {"notes": ["Within 1.5 eV of the Fermi level the density of states, per eV and atom and averaged over about 0.1 eV, is highest (1.02) at −0.60 eV. It stays above half of that from −1.03 to −0.12 eV. Within 1.5 eV of the Fermi level it is lowest (0.31) at +0.30 eV."]}, "run_times": {"this_property": ["Our DFT code, r²SCAN single point with density of states (7 atoms, 9×9×9 k-mesh, 17×17×17 k-mesh for the density of states): 28 s on 16 vCPUs (AMD EPYC)."]}}